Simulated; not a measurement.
{"formula": "In2BP3O12", "space_group": "P6_3/m", "property": "formation and cohesive energy", "units": {"formation energy": "eV per atom", "cohesive energy": "eV per atom"}, "notes": ["The measured volume is a single paper's, mostly at room temperature, and other papers' can differ from it by 1 or 2%.", "These energies are for 0 K, without zero-point motion, and without spin–orbit coupling unless their method names it.", "The starting structure is a measured one from the Crystallography Open Database, with 36 atoms in the primitive cell.", "A method without structure_from relaxed the crystal itself. Its time sums all of its runs on this crystal, with any search of magnetic orders. A method with structure_from starts from that ground state, whose runs its time leaves out, and so does one with relaxed_again_from, which then relaxes the crystal by its own method. Runs on elements and free atoms, which many crystals share, are mostly left out too. Machines differ, so like runs' times can differ severalfold. K-points are counted before symmetry."], "calculated": {"the local density approximation": [{"method": "LDA", "program": "our DFT code", "notes": ["Its PAW files were made for PBE, and in tests two programs' LDA formation energies typically differed by 0.01 eV per atom, and by 0.02 in oxides."], "values": {"formation energy": -2.414}, "volume_above_measured_percent": -1.4, "vCPU_hours": 0.16, "longest_run": "Our DFT code, LDA single point with band energies (36 atoms, 3×3×3 k-mesh, bands at 48 k-points): 19 s on 16 vCPUs (AMD EPYC)"}], "GGAs": [{"method": "BLYP", "program": "our DFT code", "values": {"formation energy": -2.099}, "volume_above_measured_percent": 9.1, "vCPU_hours": 0.14, "longest_run": "Our DFT code, BLYP single point (36 atoms, 3×3×3 k-mesh, spin-polarised): 12 s on 4 vCPUs (AMD EPYC)"}, {"method": "PBE", "program": "VASP 6.6.1", "values": {"formation energy": -2.092}, "volume_above_measured_percent": 5.8}, {"method": "PBE", "program": "our DFT code", "values": {"formation energy": -2.086}, "volume_above_measured_percent": 6.0, "vCPU_hours": 0.14, "longest_run": "Our DFT code, PBE single point (36 atoms, 3×3×3 k-mesh, spin-polarised): 12 s on 4 vCPUs (AMD EPYC)"}, {"method": "PBEsol", "program": "our DFT code", "values": {"formation energy": -2.168}, "volume_above_measured_percent": 2.2, "vCPU_hours": 0.19, "longest_run": "Our DFT code, PBEsol single point with band energies (36 atoms, 3×3×3 k-mesh, bands at 48 k-points): 25 s on 16 vCPUs (Intel Xeon)"}, {"method": "PBEsol", "program": "VASP 6.6.1", "values": {"formation energy": -2.176}, "volume_above_measured_percent": 2.2}, {"method": "revPBE", "program": "our DFT code", "values": {"formation energy": -1.949}, "volume_above_measured_percent": 8.9, "vCPU_hours": 0.21, "longest_run": "Our DFT code, revPBE single point with band energies (36 atoms, 3×3×3 k-mesh, bands at 48 k-points): 20 s on 16 vCPUs (AMD EPYC)"}, {"method": "RPBE", "program": "our DFT code", "values": {"formation energy": -1.943}, "volume_above_measured_percent": 9.7, "vCPU_hours": 0.15, "longest_run": "Our DFT code, RPBE single point (36 atoms, 3×3×3 k-mesh, spin-polarised): 12 s on 4 vCPUs (AMD EPYC)"}], "GGAs with dispersion forces": [{"method": "BEEF-vdW", "program": "VASP 6.6.1", "values": {"formation energy": -2.089}, "volume_above_measured_percent": 5.4}, {"method": "optB86b-vdW", "program": "VASP 6.6.1", "values": {"formation energy": -2.196}, "volume_above_measured_percent": 1.5}, {"method": "optB88-vdW", "program": "VASP 6.6.1", "values": {"formation energy": -2.233}, "volume_above_measured_percent": 2.1}, {"method": "PBE+D3", "program": "our DFT code", "values": {"formation energy": -2.117}, "volume_above_measured_percent": 2.8, "vCPU_hours": 0.15, "longest_run": "Our DFT code, PBE+D3 single point (36 atoms, 3×3×3 k-mesh, spin-polarised): 12 s on 4 vCPUs (AMD EPYC)"}, {"method": "rev-vdW-DF2", "program": "VASP 6.6.1", "values": {"formation energy": -2.183}, "volume_above_measured_percent": 2.0}, {"method": "revPBE+D3", "program": "our DFT code", "values": {"formation energy": -2.006}, "volume_above_measured_percent": 2.4, "vCPU_hours": 0.14, "longest_run": "Our DFT code, revPBE+D3 single point (36 atoms, 3×3×3 k-mesh, spin-polarised): 13 s on 4 vCPUs (AMD EPYC)"}, {"method": "rVV10", "program": "VASP 6.6.1", "values": {"formation energy": -2.165}, "volume_above_measured_percent": 3.4}, {"method": "vdW-DF-cx", "program": "VASP 6.6.1", "values": {"formation energy": -2.158}, "volume_above_measured_percent": 1.3}, {"method": "vdW-DF2", "program": "VASP 6.6.1", "values": {"formation energy": -2.164}, "volume_above_measured_percent": 7.2}, {"method": "vdW-DF3-opt2", "program": "VASP 6.6.1", "values": {"formation energy": -2.213}, "volume_above_measured_percent": 1.3}], "meta-GGAs": [{"method": "LAK", "program": "VASP 6.6.1", "values": {"formation energy": -2.367}, "volume_above_measured_percent": 2.1}, {"method": "MS2", "program": "VASP 6.6.1", "values": {"formation energy": -2.168}, "volume_above_measured_percent": 1.3}, {"method": "revTPSS", "program": "VASP 6.6.1", "notes": ["In our tests this functional took one or more elements, which it isn't run on, to energies that seem too low by over 0.1 eV per atom. A compound could do the same."], "values": {"formation energy": -2.113}, "volume_above_measured_percent": 4.0}, {"method": "r²SCAN", "program": "our DFT code", "values": {"formation energy": -2.318, "cohesive energy": 5.39}, "volume_above_measured_percent": 1.7, "vCPU_hours": 0.2, "longest_run": "Our DFT code, r²SCAN single point (36 atoms, 3×3×3 k-mesh, spin-polarised): 20 s on 4 vCPUs (AMD EPYC)"}, {"method": "r²SCAN", "program": "VASP 6.6.1", "values": {"formation energy": -2.318, "cohesive energy": 5.36}, "volume_above_measured_percent": 1.5}, {"method": "r²SCAN", "program": "ABINIT 10.8.3", "notes": ["With this program's PAW files, the formation energies of some oxides, nitrides and fluorides lay 0.04 to 0.07 eV per atom from another program's in tests."], "values": {"formation energy": -2.289}, "volume_above_measured_percent": 1.8, "notes_on_the_results": {"notes": ["Its formation energy is from fcc In (space group Fm-3m), α-rhombohedral B (space group R-3m), black P (space group Cmce; measured enthalpies usually start from red P or else from white P, which lies higher) and O₂ molecules."]}}, {"method": "r²SCAN+D3", "program": "our DFT code", "values": {"formation energy": -2.338}, "volume_above_measured_percent": 0.3, "vCPU_hours": 0.27, "longest_run": "Our DFT code, r²SCAN+D3 single point with band energies (36 atoms, 3×3×3 k-mesh, bands at 48 k-points): 29 s on 16 vCPUs (Intel Xeon)"}, {"method": "r²SCAN+D4", "program": "our DFT code", "values": {"formation energy": -2.349}, "volume_above_measured_percent": 0.3, "vCPU_hours": 0.18, "longest_run": "Our DFT code, r²SCAN+D4 single point (36 atoms, 3×3×3 k-mesh, spin-polarised): 16 s on 4 vCPUs (AMD EPYC)"}, {"method": "r²SCAN+rVV10", "program": "our DFT code", "values": {"formation energy": -2.354, "cohesive energy": 5.49}, "volume_above_measured_percent": -0.2, "vCPU_hours": 0.24, "longest_run": "Our DFT code, r²SCAN+rVV10 single point (36 atoms, 3×3×3 k-mesh, spin-polarised): 18 s on 16 vCPUs (Intel Xeon)", "notes_on_the_results": {"notes": ["Its formation energy is from fcc In (space group Fm-3m), α-rhombohedral B (space group R-3m), black P (space group Cmce; measured enthalpies usually start from red P or else from white P, which lies higher) and O₂ molecules."]}}, {"method": "SCAN", "program": "VASP 6.6.1", "values": {"formation energy": -2.337}, "volume_above_measured_percent": 0.8}], "hybrid functionals": [{"method": "B3LYP", "program": "our DFT code", "values": {"formation energy": -2.265}, "volume_above_measured_percent": 5.8, "vCPU_hours": 0.77, "longest_run": "Our DFT code, B3LYP relaxation (36 atoms, 2×2×2 k-mesh, 7 steps): 88 s on 16 vCPUs (Intel Xeon)"}, {"method": "HSE06", "program": "our DFT code", "values": {"formation energy": -2.222}, "volume_above_measured_percent": 3.2, "vCPU_hours": 0.53, "longest_run": "Our DFT code, HSE06 single point (36 atoms, 3×3×3 k-mesh): 32 s on 16 vCPUs (AMD EPYC)"}, {"method": "HSE06", "program": "VASP 6.6.1", "values": {"formation energy": -2.228}, "volume_above_measured_percent": 3.0}, {"method": "HSE06+D3", "program": "our DFT code", "values": {"formation energy": -2.244}, "volume_above_measured_percent": 0.1, "vCPU_hours": 0.62, "longest_run": "Our DFT code, HSE06+D3 relaxation (36 atoms, 2×2×2 k-mesh, 7 steps): 57 s on 16 vCPUs (AMD EPYC)"}, {"method": "HSEsol", "program": "our DFT code", "values": {"formation energy": -2.294}, "volume_above_measured_percent": 0.6, "vCPU_hours": 1.8, "longest_run": "Our DFT code, HSEsol relaxation (36 atoms, 2×2×2 k-mesh, 7 steps): 4.1 min on 16 vCPUs (AMD EPYC)"}, {"method": "PBE0", "program": "our DFT code", "values": {"formation energy": -2.23}, "volume_above_measured_percent": 3.1, "vCPU_hours": 0.5, "longest_run": "Our DFT code, PBE0 relaxation (36 atoms, 2×2×2 k-mesh, 7 steps): 34 s on 16 vCPUs (AMD EPYC)"}, {"method": "r²SCAN0", "program": "our DFT code", "values": {"formation energy": -2.385}, "volume_above_measured_percent": 0.6, "vCPU_hours": 0.52, "longest_run": "Our DFT code, r²SCAN0 relaxation (36 atoms, 2×2×2 k-mesh, 6 steps): 31 s on 16 vCPUs (AMD EPYC)"}, {"method": "r²SCANh", "program": "our DFT code", "values": {"formation energy": -2.345}, "volume_above_measured_percent": 1.2, "vCPU_hours": 0.49, "longest_run": "Our DFT code, r²SCANh relaxation (36 atoms, 2×2×2 k-mesh, 5 steps): 36 s on 16 vCPUs (AMD EPYC)"}]}, "without_a_value": [{"methods": ["AM05 in VASP"], "why": "It ran, and gave no value of this that we count. Its report says: Elemental O couldn't be calculated in AM05, so there is no formation energy."}, {"methods": ["r²SCAN-L in VASP"], "why": "Our set-up doesn't run it."}, {"methods": ["OFR2 in VASP"], "why": "Our set-up doesn't run it."}], "notes_on_the_results": {"notes_on_several_methods": [{"methods": ["LDA", "BLYP", "PBE", "PBEsol", "revPBE", "RPBE", "BEEF-vdW", "optB86b-vdW", "optB88-vdW", "rev-vdW-DF2", "vdW-DF-cx", "vdW-DF2", "vdW-DF3-opt2", "LAK", "MS2", "revTPSS", "r²SCAN in our DFT code", "r²SCAN in VASP 6.6.1", "SCAN", "B3LYP", "HSE06", "HSEsol", "PBE0", "r²SCAN0", "r²SCANh"], "note": "Its formation energy is from tetragonal In (space group I4/mmm), α-rhombohedral B (space group R-3m), black P (space group Cmce; measured enthalpies usually start from red P or else from white P, which lies higher) and O₂ molecules."}, {"methods": ["PBE+D3", "revPBE+D3", "rVV10", "r²SCAN+D3", "r²SCAN+D4", "HSE06+D3"], "note": "Its formation energy is from fcc In (space group Fm-3m, not its usual form), α-rhombohedral B (space group R-3m), black P (space group Cmce; measured enthalpies usually start from red P or else from white P, which lies higher) and O₂ molecules."}]}}